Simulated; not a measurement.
{"formula": "Pb2(PO4)I", "space_group": "P2_1/c", "property": "electric field gradients and quadrupole couplings", "method": {"name": "r²SCAN", "program": "dft", "known_error": "In our tests on 74 crystals, 83 quadrupole couplings of various elements lay typically 10% from the measured ones, and within 25% four times in five, though small ones can be far off."}, "notes": ["The gradients are for atoms at rest. Vzz is the tensor's principal value of largest size. A coupling is the size of eQVzz/h, for the isotope's tabulated quadrupole moment Q (Stone, IAEA, INDC(NDS)-0833, 2021). A site's number counts its element's sites in the structure's order.", "Spin–orbit coupling is left out, which can move the gradients at and beside Pb and I. In our tests it moved some heavy elements' by next to nothing, and Bi's in Bi₂Se₃ by over half.", "We haven't compared a gradient at Pb1 and Pb2 with measurement, so the known error doesn't cover it.", "The remaining notes are on the crystal's structure and ground state.", "The gap in r²SCAN is typically 20 to 30% too narrow, by our tests.", "With spin–orbit coupling a gap in r²SCAN is usually too narrow, so it needn't be nearer the real one than the gap without."], "caution": "Some of these results are doubtful; see the notes after them.", "values": {"sites": {"Pb1": {"Vzz_1e21_V_per_m2": 9.32, "asymmetry": 0.93}, "Pb2": {"Vzz_1e21_V_per_m2": 10.8, "asymmetry": 0.44}, "P": {"Vzz_1e21_V_per_m2": -0.97, "asymmetry": 0.51}, "O1": {"Vzz_1e21_V_per_m2": 7.11, "asymmetry": 0.24, "isotope": "17O", "quadrupole_coupling_size_MHz": 4.4, "highest_NQR_line_MHz": 1.31}, "O2": {"Vzz_1e21_V_per_m2": 8.16, "asymmetry": 0.39, "isotope": "17O", "quadrupole_coupling_size_MHz": 5.05, "highest_NQR_line_MHz": 1.47}, "O3": {"Vzz_1e21_V_per_m2": 8.12, "asymmetry": 0.22, "isotope": "17O", "quadrupole_coupling_size_MHz": 5.02, "highest_NQR_line_MHz": 1.49}, "O4": {"Vzz_1e21_V_per_m2": 7.12, "asymmetry": 0.39, "isotope": "17O", "quadrupole_coupling_size_MHz": 4.41, "highest_NQR_line_MHz": 1.29}, "I": {"Vzz_1e21_V_per_m2": 15.6, "asymmetry": 0.15, "Vzz_axis": "towards a neighbouring Pb", "isotope": "127I", "quadrupole_coupling_size_MHz": 260, "highest_NQR_line_MHz": 77.6}}}, "structure": {"cell": {"a": 9.169, "b": 8.771, "c": 8.648, "beta": 111.19}, "sites": [["Pb", "4e", 0.1522, 0.2029, 0.0441], ["Pb", "4e", 0.2694, 0.6752, 0.975], ["P", "4e", 0.0401, 0.5496, 0.2307], ["O", "4e", 0.0825, 0.5969, 0.4144], ["O", "4e", 0.0926, 0.1153, 0.7268], ["O", "4e", 0.1137, 0.6664, 0.1463], ["O", "4e", 0.1402, 0.0618, 0.3594], ["I", "4e", 0.4991, 0.0621, 0.7513]], "relaxed_in": "r²SCAN", "starting_structure": "a calculated one from the Materials Project"}, "ground_state": {"method": "r²SCAN", "program": "dft", "energy_above_hull_meV_per_atom": 0, "magnetic_order": "none"}, "notes_on_the_results": {"notes": ["Among the atoms of I, Vzz lies along 2 different directions.", "By Löwdin's projections, I's p orbital along the axis of Vzz holds 1.70 electrons, and the two across it 1.85 each on average. These counts move charge from anions to cations, so they compare only between sites with like neighbours, and to about 0.03 electron. In our tests an imbalance of under 0.2 electron followed the gradient poorly.", "Where the asymmetry is near 1, Vzz's sign and axis say little.", "The remaining notes are on the crystal's structure and ground state.", "The ground state's band edges weren't searched for again with spin–orbit coupling, so its gap with that may be too wide."]}, "run_times": {"this_property": ["r²SCAN single point with electric field gradients (32 atoms, 72 k-points): 21 s on 16 vCPUs (AMD EPYC).", "r²SCAN single point (32 atoms, 72 k-points): 37 s on 16 vCPUs (AMD EPYC).", "Together these used 15 vCPU-minutes."]}}